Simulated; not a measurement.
{"formula": "TlInP2Se6", "space_group": "P-1", "property": "relaxed structure and ground state", "method": {"name": "HSEsol", "program": "dft", "in_general": "The crystal is relaxed with density functional theory in a plane-wave PAW code, using HSEsol, a hybrid of PBEsol with a quarter of exact exchange at short range, with spin. DFT starts from a learned potential's guess (PET-MAD or PET-OMat) where that lies near the starting structure, and from the starting structure too where the guess goes far. A few collinear magnetic orders are tried wherever a moment survives, and the relaxation keeps the starting symmetry unless such an order lowers it. All this is at 0 K, for perfectly ordered crystals, without zero-point energy, spin–orbit coupling, a Hubbard U or long-range dispersion forces. Here r²SCAN relaxes each crystal first and searches its magnetic orders. HSEsol then relaxes it again on a coarser k-mesh, and its energy is corrected to the usual mesh by the change that r²SCAN shows between the two. In HSE06, where we tested it, that leaves an error of about 2 meV per atom in an insulator, and up to 20 in a metal. Where both functionals give a crystal no moments and a gap of over 0.15 eV, and r²SCAN shows that the coarser mesh displaces its structure, that is corrected in the same way.", "caveats": ["Spin–orbit coupling, which is left out, may narrow this gap. In our tests on 202 insulators with thallium, pooled over methods from PBE and r²SCAN to hybrids and G₀W₀, it took 0.15 eV off the gap in the median, and up to 1.0.", "HSEsol keeps HSE06's screening length, which HSE06's authors chose partly by its agreement with 13 solids' measured band gaps, and this crystal may have been among them."]}, "values": {"volume_Å3_per_atom": 26.81, "density_g_per_cm3": 5.3, "formation_energy_eV_per_atom": -0.35, "band_gap_eV": 2.26, "least_direct_gap_eV": 2.37, "magnetic_order": "none"}, "structure": {"cell": {"a": 6.432, "b": 7.672, "c": 12.088, "alpha": 101.54, "beta": 93.42, "gamma": 111.93}, "sites": [["Tl", "2i", 0.1718, 0.3136, 0.0364], ["In", "2i", 0.2923, 0.0705, 0.593], ["P", "2i", 0.0796, 0.6657, 0.2945], ["P", "2i", 0.2026, 0.9492, 0.2463], ["Se", "2i", 0.0447, 0.2759, 0.5396], ["Se", "2i", 0.0917, 0.9772, 0.7735], ["Se", "2i", 0.185, 0.5417, 0.8347], ["Se", "2i", 0.3334, 0.9164, 0.0894], ["Se", "2i", 0.3697, 0.5869, 0.312], ["Se", "2i", 0.4655, 0.153, 0.3909]], "relaxed_in": "HSEsol", "starting_structure": "a measured one from the Crystallography Open Database", "before_relaxation": {"space_group": "P-1", "cell": {"a": 6.431, "b": 7.5, "c": 12.124, "alpha": 100.55, "beta": 93.74, "gamma": 113.45}, "sites": [["Tl", "2i", 0.1888, 0.3281, 0.0387], ["In", "2i", 0.2938, 0.0696, 0.5937], ["P", "2i", 0.066, 0.6531, 0.2967], ["P", "2i", 0.1999, 0.946, 0.2467], ["Se", "2i", 0.0563, 0.285, 0.5373], ["Se", "2i", 0.0946, 0.9807, 0.7765], ["Se", "2i", 0.2043, 0.5604, 0.8306], ["Se", "2i", 0.329, 0.9095, 0.0897], ["Se", "2i", 0.3573, 0.5744, 0.3171], ["Se", "2i", 0.4689, 0.1586, 0.39]]}}, "measured": ["Measured at 175 K: a = 6.431 Å, b = 7.500 Å, c = 12.124 Å, α = 100.55°, β = 93.74° and γ = 113.45° (McGuire et al., Chemistry of Materials, 2005; COD 4000513). The relaxed volume is 2.9% larger. In the measured cell, the relaxed fractional coordinates put every atom within 0.17 Å of its measured place."], "notes_on_the_results": {"notes": ["Relaxed TlInP₂Se₆: space group P-1, 20 atoms in the primitive cell, 26.81 Å³ per atom, 5.30 g/cm³", "Neighbours: Tl has 7 Se at 3.17 to 3.72 Å [1 more Se at 3.99 Å]. In has 6 Se at 2.68 to 2.83 Å [InSe₆ octahedron, angles 81 to 102°]. P1 and P2 have 3 Se at 2.13 to 2.23 Å and 1 P at 2.23 Å. Se1 and Se6 have 1 P at 2.22 to 2.23 Å and 2 In at 2.74 to 2.83 Å. Se2 has 1 P at 2.18 Å, 1 In at 2.68 Å (P–Se–In 102°) and 2 Tl at 3.54 and 3.58 Å. Se3 has 1 P at 2.13 Å and 2 Tl at 3.25 and 3.26 Å. Se4 has 1 P at 2.13 Å and 2 Tl at 3.17 and 3.72 Å. Se5 has 1 P at 2.18 Å, 1 In at 2.68 Å (P–Se–In 102°) and 1 Tl at 3.44 Å. The shortest Tl–P distance is 3.77 Å and In–In 3.91 Å.", "DFT ends in this structure both from the starting structure and from a learned potential's guess. Those two relaxations were in r²SCAN, from whose result HSEsol went on.", "Formation energy: −0.350 eV per atom, from hcp Tl (space group P6_3/mmc), tetragonal In (space group I4/mmm), black P (space group Cmce; measured enthalpies usually start from red P or else from white P, which lies higher) and trigonal Se (space group P3_121).", "Magnetism: no moments.", "r²SCAN had relaxed the crystal to 28.25 Å³ per atom.", "Band gap (HSEsol): 2.26 eV, indirect, from a point near k = (0.41, −0.32, 0.49) to a point near k = (0, −0.08, 0.37). The least direct gap is 2.37 eV, at a point near k = (−0.46, 0.37, 0.39). Spin–orbit coupling, which is left out, may narrow this gap. In our tests on 202 insulators with thallium, pooled over methods from PBE and r²SCAN to hybrids and G₀W₀, it took 0.15 eV off the gap in the median, and up to 1.0. On this structure r²SCAN's gap is 1.90 eV, and its least direct gap is 1.97 eV. Here k is in the reciprocal axes of the conventional cell."]}, "run_times": {"this_calculation": ["r²SCAN single point, 3 runs (20 atoms): from 12 s (18 k-points, spin-polarised) to 36 s (90 k-points) on 16 vCPUs (AMD EPYC), summing to 65 s.", "r²SCAN single point (20 atoms, 18 k-points): 20 s on 4 vCPUs (AMD EPYC).", "r²SCAN relaxation, 3 runs (20 atoms): from 23 s (18 k-points, 8 steps) to 44 s (84 k-points, 2 steps) on 16 vCPUs, summing to 91 s.", "HSEsol relaxation (20 atoms, 18 k-points, 10 steps): 20 min on 32 vCPUs (AMD EPYC).", "r²SCAN single point with band energies, 5 runs (20 atoms, 18 k-points): from 9 s to 32 s (both of those: bands at 15 k-points) on 16 vCPUs, summing to 1.8 min.", "HSEsol single point with band energies (20 atoms, 18 k-points, bands at 7 k-points): 8.5 min on 32 vCPUs (Intel Xeon).", "Together these used 16 vCPU-hours."]}}